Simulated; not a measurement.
{"series": "A free film of layered hexagonal (P6₃/mmc) GaN with (0001) faces, at its crystal's own lattice, bare", "what_changes": "the thickness", "about": "These values are gathered from the members' own records, and the series may have further members that aren't given here. A pair of members is compared in the methods that have both. The methods disagree on it if two put it in opposite orders, each by more than any stated margin, and it's otherwise too close to tell if one is within that margin. Signs are counted likewise. A percentage is null where the mean size is within the margin. Agreement between methods doesn't show that they're right.", "quantities": [{"quantity": "the mean surface energy of its two faces, in J/m²", "methods_and_checks": ["Single points, in VASP unless another code is named, on r²SCAN+rVV10 structures that the learned potential PET-MAD searched, at 0 K with static nuclei. One-shot HSE06 is HSE06's energy and levels on r²SCAN+rVV10's orbitals, without self-consistency. r²SCAN+rVV10's bare surface energies, as means over Wulff shapes, against 17 measured on oxides, nearly all by calorimetry on powders: 28% off on average (our mark is 25%), and 7 are too large in size; the changes between them are 79% off (mark 50%), and 37 of 49 go the right way. This missed our marks. The measurements disagree too: monoclinic ZrO2 has 3.45 J/m² by its heat of solution (Radha et al., 2009), and 1.93 by that of adsorbing water (Drazin and Castro, 2015). r²SCAN+rVV10's shifts of the outer atoms, against 18 from diffraction on TiO2, Al2O3, MgO and ZnO: 64% off on average (our mark is 40%), and 12 are too large in size; 16 of 18 have the right sign. This missed our marks. A search with twice the effort, from another seed, found a lower form, by over 0.02 J/m², in 0 of 40 bare films that keep their phase. The largest gain was 0.00 J/m², or 0% of their mean surface energy. The records give the forms so found, but a film with no such start may have missed as much."], "members": [{"member": "4 layers", "r²SCAN+rVV10": 0.636, "r²SCAN": 0.408, "PBEsol": 0.397, "LDA": 0.527, "one-shot HSE06": 0.317, "HSE06": 0.317}, {"member": "5 layers", "r²SCAN+rVV10": 0.639, "r²SCAN": 0.409, "PBEsol": 0.397, "LDA": 0.529, "one-shot HSE06": 0.318, "HSE06": 0.318}, {"member": "6 layers", "r²SCAN+rVV10": 0.64, "r²SCAN": 0.41, "PBEsol": 0.398, "LDA": 0.527, "one-shot HSE06": 0.319, "HSE06": 0.319}, {"member": "8 layers", "r²SCAN+rVV10": 0.64, "r²SCAN": 0.408, "PBEsol": 0.398, "LDA": 0.527, "one-shot HSE06": 0.318}, {"member": "10 layers", "r²SCAN+rVV10": 0.641, "r²SCAN": 0.408, "PBEsol": 0.398, "LDA": 0.527, "one-shot HSE06": 0.319}], "agreement": {"margin": 0.02, "all methods": {"on_each_member's_sign": {"agree": 5, "disagree": 0}, "on_each_pair's_order": {"agree": 0, "disagree": 0, "too_close_to_tell": 10}}, "r²SCAN against r²SCAN+rVV10": {"on_each_member's_sign": {"agree": 5, "disagree": 0}, "on_each_pair's_order": {"agree": 0, "disagree": 0, "too_close_to_tell": 10}, "mean_difference": -0.231, "mean_absolute_difference_as_percent_of_the_mean_size": 36.1, "mean_absolute_difference_in_changes_between_members_as_percent_of_their_mean_size": null}, "PBEsol against r²SCAN+rVV10": {"on_each_member's_sign": {"agree": 5, "disagree": 0}, "on_each_pair's_order": {"agree": 0, "disagree": 0, "too_close_to_tell": 10}, "mean_difference": -0.242, "mean_absolute_difference_as_percent_of_the_mean_size": 37.8, "mean_absolute_difference_in_changes_between_members_as_percent_of_their_mean_size": null}, "LDA against r²SCAN+rVV10": {"on_each_member's_sign": {"agree": 5, "disagree": 0}, "on_each_pair's_order": {"agree": 0, "disagree": 0, "too_close_to_tell": 10}, "mean_difference": -0.112, "mean_absolute_difference_as_percent_of_the_mean_size": 17.5, "mean_absolute_difference_in_changes_between_members_as_percent_of_their_mean_size": null}, "one-shot HSE06 against r²SCAN+rVV10": {"on_each_member's_sign": {"agree": 5, "disagree": 0}, "on_each_pair's_order": {"agree": 0, "disagree": 0, "too_close_to_tell": 10}, "mean_difference": -0.321, "mean_absolute_difference_as_percent_of_the_mean_size": 50.2, "mean_absolute_difference_in_changes_between_members_as_percent_of_their_mean_size": null}, "HSE06 against r²SCAN+rVV10": {"on_each_member's_sign": {"agree": 3, "disagree": 0}, "on_each_pair's_order": {"agree": 0, "disagree": 0, "too_close_to_tell": 3}, "mean_difference": -0.32, "mean_absolute_difference_as_percent_of_the_mean_size": 50.2, "mean_absolute_difference_in_changes_between_members_as_percent_of_their_mean_size": null}}}, {"quantity": "the film's energy over the compound's usual crystal, in meV per cation", "methods_and_checks": ["Single points, in VASP unless another code is named, on r²SCAN+rVV10 structures that the learned potential PET-MAD searched, at 0 K with static nuclei. One-shot HSE06 is HSE06's energy and levels on r²SCAN+rVV10's orbitals, without self-consistency. r²SCAN+rVV10's bare surface energies, as means over Wulff shapes, against 17 measured on oxides, nearly all by calorimetry on powders: 28% off on average (our mark is 25%), and 7 are too large in size; the changes between them are 79% off (mark 50%), and 37 of 49 go the right way. This missed our marks. The measurements disagree too: monoclinic ZrO2 has 3.45 J/m² by its heat of solution (Radha et al., 2009), and 1.93 by that of adsorbing water (Drazin and Castro, 2015). r²SCAN+rVV10's shifts of the outer atoms, against 18 from diffraction on TiO2, Al2O3, MgO and ZnO: 64% off on average (our mark is 40%), and 12 are too large in size; 16 of 18 have the right sign. This missed our marks. A search with twice the effort, from another seed, found a lower form, by over 0.02 J/m², in 0 of 40 bare films that keep their phase. The largest gain was 0.00 J/m², or 0% of their mean surface energy. The records give the forms so found, but a film with no such start may have missed as much."], "members": [{"member": "4 layers", "r²SCAN+rVV10": 680.3, "r²SCAN": 619.4, "PBEsol": 588.6, "LDA": 643.4, "one-shot HSE06": 588.8, "HSE06": 587.3}, {"member": "5 layers", "r²SCAN+rVV10": 643.1, "r²SCAN": 595.2, "PBEsol": 565.2, "LDA": 612.4, "one-shot HSE06": 570.2, "HSE06": 568.8}, {"member": "6 layers", "r²SCAN+rVV10": 618.1, "r²SCAN": 579.3, "PBEsol": 549.6, "LDA": 591.1, "one-shot HSE06": 557.8, "HSE06": 556.4}, {"member": "8 layers", "r²SCAN+rVV10": 586.3, "r²SCAN": 558.7, "PBEsol": 529.8, "LDA": 565.0, "one-shot HSE06": 541.9}, {"member": "10 layers", "r²SCAN+rVV10": 567.4, "r²SCAN": 546.7, "PBEsol": 518.1, "LDA": 549.4, "one-shot HSE06": 532.6}], "agreement": {"margin": 3.0, "all methods": {"on_each_member's_sign": {"agree": 5, "disagree": 0}, "on_each_pair's_order": {"agree": 10, "disagree": 0}}, "r²SCAN against r²SCAN+rVV10": {"on_each_member's_sign": {"agree": 5, "disagree": 0}, "on_each_pair's_order": {"agree": 10, "disagree": 0}, "mean_difference": -39.2, "mean_absolute_difference_as_percent_of_the_mean_size": 6.3, "mean_absolute_difference_in_changes_between_members_as_percent_of_their_mean_size": 35.6}, "PBEsol against r²SCAN+rVV10": {"on_each_member's_sign": {"agree": 5, "disagree": 0}, "on_each_pair's_order": {"agree": 10, "disagree": 0}, "mean_difference": -68.8, "mean_absolute_difference_as_percent_of_the_mean_size": 11.1, "mean_absolute_difference_in_changes_between_members_as_percent_of_their_mean_size": 37.6}, "LDA against r²SCAN+rVV10": {"on_each_member's_sign": {"agree": 5, "disagree": 0}, "on_each_pair's_order": {"agree": 10, "disagree": 0}, "mean_difference": -26.8, "mean_absolute_difference_as_percent_of_the_mean_size": 4.3, "mean_absolute_difference_in_changes_between_members_as_percent_of_their_mean_size": 16.7}, "one-shot HSE06 against r²SCAN+rVV10": {"on_each_member's_sign": {"agree": 5, "disagree": 0}, "on_each_pair's_order": {"agree": 10, "disagree": 0}, "mean_difference": -60.8, "mean_absolute_difference_as_percent_of_the_mean_size": 9.8, "mean_absolute_difference_in_changes_between_members_as_percent_of_their_mean_size": 50.2}, "HSE06 against r²SCAN+rVV10": {"on_each_member's_sign": {"agree": 3, "disagree": 0}, "on_each_pair's_order": {"agree": 3, "disagree": 0}, "mean_difference": -76.3, "mean_absolute_difference_as_percent_of_the_mean_size": 11.8, "mean_absolute_difference_in_changes_between_members_as_percent_of_their_mean_size": 50.3}}}, {"quantity": "the film's gap, in eV", "methods_and_checks": ["Single points, in VASP unless another code is named, on r²SCAN+rVV10 structures that the learned potential PET-MAD searched, at 0 K with static nuclei. One-shot HSE06 is HSE06's energy and levels on r²SCAN+rVV10's orbitals, without self-consistency. The crystals' ionisation energies in HSE06, one-shot or self-consistent, against 9 from photoemission on oxides and GaN: 7% off on average (our mark is 10%), and 3 are too large in size; the changes between them are 71% off (mark 50%), and 24 of 27 go the right way. This missed our marks. A search with twice the effort, from another seed, found a lower form, by over 0.02 J/m², in 0 of 40 bare films that keep their phase. The largest gain was 0.00 J/m², or 0% of their mean surface energy. The records give the forms so found, but a film with no such start may have missed as much. One-shot gaps are wider than self-consistent ones by 10% in TiO2, 32% in CeO2, and within 5% of them in our other compounds that had both."], "members": [{"member": "4 layers", "r²SCAN+rVV10": 2.14, "one-shot HSE06": 2.95, "HSE06": 2.97}, {"member": "5 layers", "r²SCAN+rVV10": 2.09, "one-shot HSE06": 2.9, "HSE06": 2.93}, {"member": "6 layers", "r²SCAN+rVV10": 2.09, "one-shot HSE06": 2.89, "HSE06": 2.92}, {"member": "8 layers", "r²SCAN+rVV10": 2.07, "one-shot HSE06": 2.88}, {"member": "10 layers", "r²SCAN+rVV10": 2.07, "one-shot HSE06": 2.83}], "agreement": {"margin": 0.05, "all methods": {"on_each_member's_sign": {"agree": 5, "disagree": 0}, "on_each_pair's_order": {"agree": 2, "disagree": 0, "too_close_to_tell": 8}}, "one-shot HSE06 against r²SCAN+rVV10": {"on_each_member's_sign": {"agree": 5, "disagree": 0}, "on_each_pair's_order": {"agree": 2, "disagree": 0, "too_close_to_tell": 8}, "mean_difference": 0.798, "mean_absolute_difference_as_percent_of_the_mean_size": 38.1, "mean_absolute_difference_in_changes_between_members_as_percent_of_their_mean_size": null}, "HSE06 against r²SCAN+rVV10": {"on_each_member's_sign": {"agree": 3, "disagree": 0}, "on_each_pair's_order": {"agree": 0, "disagree": 0, "too_close_to_tell": 3}, "mean_difference": 0.833, "mean_absolute_difference_as_percent_of_the_mean_size": 39.6, "mean_absolute_difference_in_changes_between_members_as_percent_of_their_mean_size": null}}}, {"quantity": "the crystal's ionisation energy through the film's faces, as their mean, in eV", "methods_and_checks": ["Single points, in VASP unless another code is named, on r²SCAN+rVV10 structures that the learned potential PET-MAD searched, at 0 K with static nuclei. One-shot HSE06 is HSE06's energy and levels on r²SCAN+rVV10's orbitals, without self-consistency. The crystals' ionisation energies in HSE06, one-shot or self-consistent, against 9 from photoemission on oxides and GaN: 7% off on average (our mark is 10%), and 3 are too large in size; the changes between them are 71% off (mark 50%), and 24 of 27 go the right way. This missed our marks. A search with twice the effort, from another seed, found a lower form, by over 0.02 J/m², in 0 of 40 bare films that keep their phase. The largest gain was 0.00 J/m², or 0% of their mean surface energy. The records give the forms so found, but a film with no such start may have missed as much. One-shot gaps are wider than self-consistent ones by 10% in TiO2, 32% in CeO2, and within 5% of them in our other compounds that had both."], "members": [{"member": "4 layers", "r²SCAN+rVV10": 5.01, "one-shot HSE06": 5.47, "HSE06": 5.32}, {"member": "5 layers", "r²SCAN+rVV10": 5.0, "one-shot HSE06": 5.46, "HSE06": 5.3}, {"member": "6 layers", "r²SCAN+rVV10": 5.0, "one-shot HSE06": 5.47, "HSE06": 5.3}, {"member": "8 layers", "r²SCAN+rVV10": 5.0, "one-shot HSE06": 5.46}, {"member": "10 layers", "r²SCAN+rVV10": 5.01, "one-shot HSE06": 5.47}], "agreement": {"margin": 0.05, "all methods": {"on_each_member's_sign": {"agree": 5, "disagree": 0}, "on_each_pair's_order": {"agree": 0, "disagree": 0, "too_close_to_tell": 10}}, "one-shot HSE06 against r²SCAN+rVV10": {"on_each_member's_sign": {"agree": 5, "disagree": 0}, "on_each_pair's_order": {"agree": 0, "disagree": 0, "too_close_to_tell": 10}, "mean_difference": 0.462, "mean_absolute_difference_as_percent_of_the_mean_size": 9.2, "mean_absolute_difference_in_changes_between_members_as_percent_of_their_mean_size": null}, "HSE06 against r²SCAN+rVV10": {"on_each_member's_sign": {"agree": 3, "disagree": 0}, "on_each_pair's_order": {"agree": 0, "disagree": 0, "too_close_to_tell": 3}, "mean_difference": 0.303, "mean_absolute_difference_as_percent_of_the_mean_size": 6.1, "mean_absolute_difference_in_changes_between_members_as_percent_of_their_mean_size": null}}}, {"quantity": "the mean surface stress, in N/m", "methods_and_checks": ["Single points, in VASP unless another code is named, on r²SCAN+rVV10 structures that the learned potential PET-MAD searched, at 0 K with static nuclei. One-shot HSE06 is HSE06's energy and levels on r²SCAN+rVV10's orbitals, without self-consistency. It hasn't been checked against measurements. A search with twice the effort, from another seed, found a lower form, by over 0.02 J/m², in 0 of 40 bare films that keep their phase. The largest gain was 0.00 J/m², or 0% of their mean surface energy. The records give the forms so found, but a film with no such start may have missed as much."], "members": [{"member": "4 layers", "r²SCAN+rVV10": 2.13}, {"member": "5 layers", "r²SCAN+rVV10": 2.18}, {"member": "6 layers", "r²SCAN+rVV10": 2.1}, {"member": "8 layers", "r²SCAN+rVV10": 2.11}, {"member": "10 layers", "r²SCAN+rVV10": 2.11}]}]}